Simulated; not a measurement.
{"formula": "ScInS3", "space_group": "Cmc2_1", "property": "doping limits", "method": {"name": "r²SCAN+rVV10 supercells of the charged native defects, at one k-point, corrected for their size, and set against HSE06's band edges", "program": "VASP 6.6.1, with our DFT code for the band edges and the permittivity, and pydefect 0.10.1 for the correction", "known_error": "Where two crystals' limits differed by 0.75 eV or more, the one with the lower value had reached the higher measured carrier density in 26 of 26 p-type pairs, mostly against three oxides, and 36 of 47 n-type ones, and in wide gaps the limits can be too hopeful by 0.7 eV or more."}, "notes": ["The limits are from vacancies of Sc, In and S; interstitial Sc, In and S; the antisites S on Sc, S on In, Sc on S, In on S and In on Sc. Net charges are in brackets, with any spin. With its electrons paired, each is taken at its usual charges, or, if it has none, at growing charges of both signs, up to one that is too great for it, and beyond 4 only as far as its ions' full charges lead. Unpaired electrons are tried where one of those states has a level for them. A listed state needn't be the defect's stable one anywhere in the gap, and at a high charge may include carriers that the host traps beside it. The supercell has 50 atoms, and its images lie 10.0 Å apart. There, at one mean-value k-point, away from Γ, VASP relaxed 110 defect structures with PBEsol, and then, with r²SCAN+rVV10, each defect's best at each charge that it held. A relaxation stops, often at its first step in the second functional, once it is predicted to gain under 4 meV more in the first or 8 meV in the second, and that gain is counted. One that runs out of steps may have up to 50 meV left. The size correction (after Kumagai and Oba) uses a static permittivity of 7.9 to 15.0 by axis.", "A limit is the Fermi level at which the first of these native defects costs nothing, and says nothing of whether a dopant dissolves or is shallow.", "The remaining notes are on the crystal's structure and ground state.", "The gap in r²SCAN+rVV10 is typically 20 to 30% too narrow, by our tests."], "caution": "Some of these results are doubtful; see the notes after them.", "values": {"host_band_gap_eV": 2.67, "p_type_limit_above_valence_band_eV": 0.48, "n_type_limit_below_conduction_band_eV": 0.19, "growth_for_these_limits": "the best for each doping"}, "structure": {"cell": {"a": 3.87, "b": 19.009, "c": 6.332}, "sites": [["Sc", "4a", 0, 0.1698, 0], ["In", "4a", 0, 0.3897, 0.0615], ["S", "4a", 0, 0.0602, 0.7466], ["S", "4a", 0, 0.2738, 0.2669], ["S", "4a", 0, 0.3924, 0.682]], "relaxed_in": "r²SCAN+rVV10", "starting_structure": "a calculated one from the Alexandria database"}, "ground_state": {"method": "r²SCAN+rVV10", "program": "our DFT code", "energy_above_hull_meV_per_atom": 52, "magnetic_order": "none"}, "notes_on_the_results": {"notes": ["Aligned by the mean electrostatic potential, HSE06's valence-band top lies 0.35 eV below r²SCAN+rVV10's, and its conduction-band bottom 0.33 eV above r²SCAN+rVV10's, whose gap is 2.00 eV with the supercell's settings. The chemical potentials are bounded by the crystal's competing phases, calculated in our DFT code with r²SCAN+rVV10 at 0 K. Any lower form of its own formula is ignored. These energies put the crystal 52 meV per atom above its competing phases of other formulas, so it is taken as level with them, which narrows the chemical potentials' range or fixes them. No growth is in equilibrium with so unstable a crystal. Its own atoms' chemical potentials are on average 0.05 eV higher than those that are used, and one element's may be many times that, which could shift a limit either way.", "p-type limit: 0.48 eV, counted from the valence-band top into the gap. With the Fermi level there, interstitial Sc (3+) costs nothing. This is with chemical potentials, counted from the elements at 0 K, of −5.54 eV for Sc, −1.93 eV for In and 0.00 eV for S, in equilibrium with elemental S, solid In₂S₃ from the Materials Project and solid Sc₂S₃ from the Materials Project.", "In that growth, with the Fermi level at the valence-band top, the formation energies, in the order in which the donors would pin it, are −1.43 eV for interstitial Sc (3+), −1.32 eV for interstitial In (3+), 0.06 eV for In on S (5+), 0.33 eV for Sc on S (5+), 0.39 eV for In on S (4+, spin 1/2), 0.27 eV for interstitial In (2+, spin 1/2), 0.45 eV for the S vacancy (2+), 0.53 eV for interstitial Sc (2+, spin 1/2), 1.08 eV for In on S (3+), 1.26 eV for S on In (3+), 1.81 eV for Sc on S (4+, spin 1/2), 0.52 eV for S on In (+), 1.92 eV for Sc on S (3+), 2.12 eV for In on S (2+, spin 1/2), 1.09 eV for S on Sc (+), 3.31 eV for Sc on S (2+, spin 1/2), 1.81 eV for interstitial In (+), 2.58 eV for the S vacancy (+, spin 1/2), 2.90 eV for In on S (+) and 4.88 eV for Sc on S (+). Where a defect costs more at a greater charge, by these energies it never takes that charge with the Fermi level in the gap. For a lower form of Sc on S (3+) and a lower form of Sc on S (5+) there is only a rough estimate from PBEsol, by which each would pin the Fermi level later. Interstitial Sc (3+) has 6 S at 2.53 to 2.66 Å, and 2 In atoms have moved 1.6 to 1.7 Å away from it.", "n-type limit: 0.19 eV, counted from the conduction-band bottom into the gap. With the Fermi level there, the Sc vacancy (3−) costs nothing. This is with chemical potentials, counted from the elements at 0 K, of −3.98 eV for Sc, −0.38 eV for In and −1.04 eV for S, in equilibrium with solid In₂S₃ from the Materials Project, solid Sc₂S₃ from the Materials Project and solid InS from the Materials Project.", "In that growth, with the Fermi level at the conduction-band bottom, the formation energies, in the order in which the acceptors would pin it, are −0.58 eV for the Sc vacancy (3−), −0.34 eV for the In vacancy (3−), 0.03 eV for In on Sc (−, spin 1/2), 0.16 eV for the S vacancy (2−), 0.31 eV for interstitial S (2−), 0.44 eV for In on Sc (2−), 1.23 eV for S on Sc (3−), 1.02 eV for the Sc vacancy (2−, spin 1/2), 0.53 eV for the S vacancy (−, spin 1/2), 1.13 eV for the In vacancy (2−, spin 1/2), 3.16 eV for Sc on S (4−, spin 1/2), 2.52 eV for Sc on S (3−), 2.60 eV for S on Sc (2−, spin 1/2), 1.50 eV for interstitial S (−, spin 1/2), 3.09 eV for Sc on S (2−, spin 1/2), 1.56 eV for In on S (−) and 2.89 eV for S on Sc (−). Where a defect costs more at a greater charge, by these energies it never takes that charge with the Fermi level in the gap. For Sc on S (−), a lower form of Sc on S (3−) and In on S (3−) there is only a rough estimate from PBEsol, by which each would pin the Fermi level later. Around the Sc vacancy (3−), its 6 nearest S (at first 2.54 to 2.66 Å away) move by up to 0.3 Å outwards.", "HSE06 often falls short in a gap this wide. DD-RSH-CAM, a hybrid whose exact exchange follows the crystal's screening in r²SCAN, puts the band edges 3.2 eV apart, by our DFT code and without spin–orbit coupling. With its edges in place of HSE06's, the same defects would give a p-type limit of 0.65 eV. In our tests on four oxides and nitrides, published n-type limits lay within about 0.2 eV of DD-RSH-CAM's, and three p-type ones between the two hybrids'.", "S on Sc (3+), S on Sc (2+) and S on In (2+) are left out, since each doesn't hold that charge here, and takes electrons from the valence band or from distant atoms. S on Sc (5−) is left out, since it doesn't hold that charge here, and gives electrons to the conduction band or to distant atoms. Whether a defect holds a charge was tested only in PBEsol or r²SCAN, so a state that is left out might be held with the Fermi level between r²SCAN's band edge and HSE06's. The n-type limit lies beyond r²SCAN's own band edge, so such a state could pin the Fermi level sooner. A hole or an electron in a wide orbital that is made of a band's own states is taken to move with that band's edge from r²SCAN to HSE06. The formation energies above include that change, which is 0.33 eV for the S vacancy (+, spin 1/2), 0.33 eV for interstitial Sc (2+, spin 1/2), 0.33 eV for Sc on S (4+, spin 1/2), 0.33 eV for Sc on S (4−, spin 1/2), 0.66 eV for In on Sc (2−) and 0.33 eV for In on Sc (−, spin 1/2)."]}, "run_times": {"this_property": ["Our DFT code, r²SCAN single point, 2 runs (10 atoms): 6 s (36 k-points) and 12 s (200 k-points) on 4 vCPUs (AMD EPYC).", "Our DFT code, r²SCAN single point with band energies, 2 runs (10 atoms, 36 k-points): 6 s (bands at 14 k-points) and 23 s (bands at 62 k-points) on 4 vCPUs (AMD EPYC).", "Our DFT code, HSE06 single point with band energies (10 atoms, 36 k-points, bands at 1 k-point): 43 s on 16 vCPUs (AMD EPYC).", "Our DFT code, r²SCAN single point with band energies (10 atoms, 135 k-points, bands at 4 k-points): 14 s on 4 vCPUs (AMD EPYC).", "Our DFT code, r²SCAN DFPT Γ-point phonons, permittivity and Born charges with their ground state (10 atoms, 60 k-points, further k-points of its own for the field's response): 54 s on 16 vCPUs (AMD EPYC).", "pydefect, finite-size charge corrections, 149 runs: 2 to 4 s each on 4 vCPUs, summing to 6.2 min.", "Our DFT code, r²SCAN DFPT permittivity and Born charges with their ground state (10 atoms, 60 k-points, further k-points of its own for the field's response): 79 s on 4 vCPUs (Intel Xeon Platinum 8375C).", "Our DFT code, RPA@r²SCAN dielectric matrix at one q-point with its ground state (10 atoms, 6 k-points, 972 empty bands, 150 eV screening cutoff): 43 s on 16 vCPUs (AMD EPYC).", "Our DFT code, DD-RSH-CAM single point (10 atoms, 36 k-points): 42 s on 16 vCPUs (AMD EPYC).", "Our DFT code, DD-RSH-CAM's screened stand-in single point with band energies (10 atoms, 36 k-points, bands at 1 k-point): 52 s on 16 vCPUs (AMD EPYC).", "Its runs, timed or not, include those on the perfect crystal, and any on an element, but not those behind its hull of competing phases."]}}